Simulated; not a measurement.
{"formula": "PtS2", "space_group": "P-3m1", "property": "the gap and the moments in a hybrid functional", "method": {"name": "a hybrid functional, starting from the crystal as relaxed in r²SCAN+rVV10", "program": "dft", "settings": {"hybrid": "B3LYP"}, "run_in": "B3LYP", "as_run": ["The DFT code calculated the crystal as relaxed in r²SCAN+rVV10, with no atom moved, in B3LYP, which has 20% exact exchange at every range, with parameters fitted to molecules."], "in_general": "Bands and any moments are made self-consistent in the hybrid from the ground state's magnetic order, with atoms held and without spin–orbit coupling. The less a crystal screens, the more exact exchange it needs. In our tests against 125 nonmagnetic solids' measured gaps, HSE06 was mostly nearer where PBE0 gave under 5 eV, which averaged 0.5 too wide. PBE0 was nearer above. Beyond 6.5 eV both fell short. The DFT code gives the levels and the moments, and our own scripts find the band edges among them."}, "notes": ["The DFT code calculated the crystal as relaxed in r²SCAN+rVV10, with no atom moved, in B3LYP, which has 20% exact exchange at every range, with parameters fitted to molecules."], "values": {"band_gap_by_B3LYP_in_eV": 1.63}, "structure": {"cell": {"a": 3.552, "c": 5.127}, "sites": [["Pt", "1a", 0, 0, 0], ["S", "2d", "1/3", "2/3", 0.2391]], "relaxed_in": "r²SCAN+rVV10", "starting_structure": "a measured one from the Crystallography Open Database"}, "notes_on_the_results": {"notes": ["Band gap (B3LYP): 1.63 eV, indirect, from Γ to a point near k = (0, 0.28, 0.29). The least direct gap is 1.99 eV, at a point near k = (0, 0.26, 0.28). r²SCAN+rVV10's own gap is 0.78 eV, from a point near k = (0, 0.17, 0.17) to a point near k = (0, 0.28, 0.29), and its least direct gap is 1.03 eV. Here k is in the reciprocal axes of the conventional cell."]}, "run_times": {"this_calculation": ["B3LYP single point (3 atoms, 288 k-points): 24 s on 16 vCPUs (Intel Xeon).", "B3LYP single point with band energies (3 atoms, 288 k-points, bands at 3 k-points): 16 s on 16 vCPUs (Intel Xeon).", "Together these used 11 vCPU-minutes."]}}